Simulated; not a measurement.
{"formula": "RbBi2", "space_group": "Fd-3m", "property": "relaxed structure and ground state", "method": {"name": "HSEsol", "program": "dft", "in_general": "The crystal is relaxed with density functional theory in a plane-wave PAW code, using HSEsol, a hybrid of PBEsol with a quarter of exact exchange at short range, with spin. DFT starts from a learned potential's guess (PET-MAD or PET-OMat) where that lies near the starting structure, and from the starting structure too where the guess goes far. A few collinear magnetic orders are tried wherever a moment survives, and the relaxation keeps the starting symmetry unless such an order lowers it. All this is at 0 K, for perfectly ordered crystals, without zero-point energy, spin–orbit coupling, a Hubbard U or long-range dispersion forces. Here r²SCAN relaxes each crystal first and searches its magnetic orders. HSEsol then relaxes it again on a coarser k-mesh, and its energy is corrected to the usual mesh by the change that r²SCAN shows between the two. In HSE06, where we tested it, that leaves an error of about 2 meV per atom in an insulator, and up to 20 in a metal. Where both functionals give a crystal no moments and a gap of over 0.15 eV, and r²SCAN shows that the coarser mesh displaces its structure, that is corrected in the same way.", "caveats": ["HSEsol keeps HSE06's screening length, which HSE06's authors chose partly by its agreement with 13 solids' measured band gaps."]}, "notes": ["HSEsol began from r²SCAN's result, and ran on a coarser k-mesh. Its energy is corrected to the usual mesh by the change that r²SCAN shows between the two, which in a metal leaves it uncertain by 5 to 20 meV per atom."], "values": {"volume_Å3_per_atom": 35.92, "density_g_per_cm3": 7.76, "formation_energy_eV_per_atom": -0.323, "band_gap_eV": 0.0, "magnetic_order": "none"}, "structure": {"origin_choice": 2, "cell": {"a": 9.517}, "sites": [["Rb", "8a", 0.125, 0.125, 0.125], ["Bi", "16d", 0.5, 0.5, 0.5]], "relaxed_in": "HSEsol", "starting_structure": "a calculated one from the Materials Project", "before_relaxation": {"space_group": "Fd-3m", "origin_choice": 2, "cell": {"a": 9.603}, "sites": [["Rb", "8a", 0.125, 0.125, 0.125], ["Bi", "16d", 0.5, 0.5, 0.5]]}}, "notes_on_the_results": {"notes": ["Relaxed RbBi₂: space group Fd-3m, 6 atoms in the primitive cell, 35.92 Å³ per atom, 7.76 g/cm³", "Neighbours: Rb has 12 Bi at 3.95 Å and 4 Rb at 4.12 Å. Bi has 6 Bi at 3.36 Å and 6 Rb at 3.95 Å.", "Formation energy: −0.323 eV per atom, from bcc Rb (space group Im-3m) and rhombohedral Bi (space group R-3m).", "Magnetism: no moments.", "r²SCAN had relaxed the crystal to 37.19 Å³ per atom.", "Band gap (HSEsol): none, so it is a metal."]}, "run_times": {"this_calculation": ["r²SCAN single point, 5 runs (6 atoms): from 5 s (4×4×4 k-mesh) to 12 s (6×6×6 k-mesh, spin-polarised, light settings) on 4 vCPUs, summing to 38 s.", "r²SCAN relaxation, 3 runs (6 atoms, 4 steps): from 6 s (432 k-points) to 11 s (6×6×6 k-mesh, spin-polarised) on 4 vCPUs (AMD EPYC), summing to 26 s.", "HSEsol relaxation (6 atoms, 4×4×4 k-mesh, 4 steps): 50 s on 16 vCPUs (AMD EPYC).", "Together these used 18 vCPU-minutes."]}}